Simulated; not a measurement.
{"material": "amorphous Hf₀.₇Ga₀.₃O₁.₈₅ on monolayer MoS₂", "family": "amorphous insulators on monolayer channels", "design": {"channel": "MoS2", "host": "Hf", "guest": "Ga", "share": 0.3, "nitrogen": 0}, "what": "one cell of amorphous Hf₀.₇Ga₀.₃O₁.₈₅", "formula": "Ga12Hf28O74", "method": "Quenched from the melt with the learned potential PET-MAD, which also gave the vibrations, and relaxed with its cell in r²SCAN (our DFT code). The gap with vibrations is from one snapshot, so its difference from the gap at rest is noisy. A gap is at Γ. It passes over one filled level for every 20 anions, and up to as many empty ones that are spread over fewer than ten atoms. The optical permittivity is from r²SCAN in VASP.", "check_against_measurements": {"summary": "This method failed its check, against 20 barriers for holes by photoemission on MoS₂ and WS₂ of one or more layers. A change of insulator was 1.31 eV off (root mean square), where 0.5 was allowed and predicting no change gives 1.28. The values were 1.0 eV off, and the worst, one each of TiO₂ and ZnO, 2.5 eV. Three changes of channel on silica were 0.95 eV off, against 0.57. Six conduction edges by internal photoemission were from 0.4 eV too low to 1.4 eV too high. These figures are from before hydrogen was tethered to the anions in the melt. The channel's gap, which the barrier for electrons subtracts, is unchecked, as are the density, the permittivity and the bonds.", "properties": {}}, "caveats": ["By our own rule, a cell is partly crystallised if its cations' strongest Bragg peak is over half a perfect crystal's. Glassy ones have 0.15 to 0.4 of it, and some lie between.", "The hybrid's gaps of these glasses can miss those of real films by about 2 eV either way. Silica's is 9.9 eV against a measured 8.9 (Afanas'ev and Stesmans, 2000)."], "quench_ps": 14.1, "partly_crystallised": false, "density_g_cm3": 7.229, "optical_permittivity_zz": 3.692, "gap_ev": {"r2scan": 4.207, "hse06": 5.282, "dielectric_dependent_pbe0": 6.229, "dielectric_dependent_pbe0_with_vibrations": 5.775}, "cations": {"Ga": {"anions_around": 4.25, "median_bond_angstrom": 1.868}, "Hf": {"anions_around": 6.107, "median_bond_angstrom": 2.1}}, "largest_force_left_ev_angstrom": 0.018, "structure_from_learned_potential": {"lattice_angstrom": [[11.748, 0.0, 0.0], [0.0, 11.748, 0.0], [0.0, 0.0, 11.748]], "sites_fractional": [["O", 0.6699, 0.7688, 0.9722], ["O", 0.6395, 0.8374, 0.7324], ["O", 0.4685, 0.7932, 0.4346], ["Hf", 0.7466, 0.8695, 0.1118], ["Ga", 0.0865, 0.2488, 0.9476], ["O", 0.2162, 0.4173, 0.2037], ["O", 0.5686, 0.9592, 0.0433], ["Hf", 0.2205, 0.152, 0.423], ["Hf", 0.2123, 0.0591, 0.157], ["O", 0.7351, 0.2352, 0.6378], ["Ga", 0.3123, 0.5654, 0.601], ["O", 0.56, 0.0257, 0.5884], ["O", 0.3858, 0.7591, 0.8893], ["Ga", 0.2397, 0.725, 0.2081], ["Hf", 0.8276, 0.3794, 0.7329], ["Ga", 0.5683, 0.6944, 0.0587], ["Hf", 0.3048, 0.842, 0.4699], ["O", 0.548, 0.0509, 0.356], ["Hf", 0.0379, 0.7539, 0.0489], ["O", 0.436, 0.7693, 0.1083], ["O", 0.2439, 0.9833, 0.9829], ["O", 0.1613, 0.2533, 0.5571], ["Hf", 0.5917, 0.5391, 0.5394], ["Hf", 0.079, 0.3218, 0.1912], ["O", 0.1323, 0.3207, 0.8177], ["O", 0.4031, 0.8526, 0.6213], ["O", 0.9695, 0.0282, 0.7562], ["Ga", 0.6942, 0.0844, 0.6453], ["O", 0.5404, 0.5579, 0.1276], ["Hf", 0.4827, 0.7241, 0.2838], ["O", 0.0137, 0.0937, 0.5409], ["O", 0.7467, 0.4541, 0.5941], ["O", 0.9941, 0.3801, 0.6461], ["O", 0.32, 0.8258, 0.2939], ["O", 0.3831, 0.0171, 0.1448], ["Hf", 0.7702, 0.2637, 0.158], ["Hf", 0.0645, 0.3911, 0.4888], ["O", 0.7561, 0.432, 0.1116], ["O", 0.0171, 0.838, 0.9015], ["O", 0.9261, 0.7477, 0.3956], ["O", 0.9027, 0.818, 0.1592], ["O", 0.0229, 0.1024, 0.9515], ["O", 0.0273, 0.5548, 0.426], ["Hf", 0.9467, 0.1483, 0.3788], ["O", 0.7103, 0.9962, 0.2176], ["O", 0.182, 0.1032, 0.7578], ["O", 0.4786, 0.3954, 0.2735], ["O", 0.0433, 0.6327, 0.6714], ["O", 0.1032, 0.0502, 0.3144], ["O", 0.8947, 0.9806, 0.3542], ["Hf", 0.6505, 0.4914, 0.2481], ["Hf", 0.8564, 0.1025, 0.8904], ["O", 0.4106, 0.4871, 0.5107], ["O", 0.4593, 0.9553, 0.8519], ["Hf", 0.1209, 0.9875, 0.8588], ["O", 0.7678, 0.1497, 0.4046], ["O", 0.1655, 0.2069, 0.0809], ["O", 0.2831, 0.1658, 0.2704], ["O", 0.2387, 0.693, 0.5354], ["Ga", 0.463, 0.0819, 0.4822], ["Hf", 0.3671, 0.4716, 0.1665], ["O", 0.6791, 0.8523, 0.42], ["Ga", 0.3611, 0.8574, 0.7655], ["O", 0.5022, 0.6488, 0.6288], ["O", 0.6345, 0.761, 0.1989], ["O", 0.0019, 0.3564, 0.0285], ["O", 0.5817, 0.3662, 0.4889], ["O", 0.3845, 0.2209, 0.4687], ["O", 0.7528, 0.4207, 0.8744], ["O", 0.7066, 0.0633, 0.8003], ["O", 0.344, 0.6135, 0.2545], ["O", 0.3142, 0.0143, 0.4782], ["Hf", 0.7415, 0.3067, 0.4812], ["Hf", 0.8778, 0.4666, 0.9841], ["Hf", 0.0614, 0.1957, 0.688], ["Hf", 0.5494, 0.0647, 0.1882], ["O", 0.1102, 0.6327, 0.8822], ["O", 0.5689, 0.5917, 0.369], ["Ga", 0.9371, 0.9702, 0.6124], ["Hf", 0.5765, 0.8057, 0.5816], ["O", 0.1069, 0.9085, 0.1456], ["Ga", 0.7307, 0.996, 0.3889], ["O", 0.9706, 0.4402, 0.2395], ["Ga", 0.4413, 0.358, 0.4237], ["O", 0.9107, 0.2349, 0.7863], ["O", 0.7221, 0.3544, 0.3109], ["O", 0.1791, 0.4751, 0.5868], ["Ga", 0.0661, 0.7547, 0.77], ["Hf", 0.6361, 0.923, 0.872], ["O", 0.9394, 0.6102, 0.0722], ["Hf", 0.1045, 0.4851, 0.7495], ["O", 0.7898, 0.9554, 0.9688], ["O", 0.7894, 0.9858, 0.5689], ["O", 0.0, 0.829, 0.629], ["O", 0.946, 0.4839, 0.8268], ["O", 0.2788, 0.558, 0.7576], ["O", 0.7809, 0.6024, 0.3018], ["O", 0.1287, 0.8438, 0.4278], ["Hf", 0.0218, 0.8848, 0.2962], ["O", 0.3432, 0.5039, 0.0032], ["O", 0.6095, 0.211, 0.1524], ["O", 0.6993, 0.6769, 0.5404], ["Hf", 0.9504, 0.598, 0.2674], ["Hf", 0.3993, 0.9078, 0.0094], ["Ga", 0.7688, 0.7251, 0.4093], ["O", 0.2102, 0.7201, 0.0548], ["O", 0.0956, 0.2703, 0.3582], ["O", 0.9122, 0.3066, 0.4594], ["Hf", 0.2809, 0.628, 0.915], ["O", 0.2008, 0.8518, 0.7708], ["O", 0.8041, 0.2107, 0.0039], ["O", 0.0849, 0.7069, 0.2363], ["O", 0.926, 0.2089, 0.2183], ["Hf", 0.0605, 0.7045, 0.5152]]}, "structure_after_r2scan": {"lattice_angstrom": [[11.507, -0.09, -0.019], [-0.09, 11.781, -0.053], [-0.019, -0.053, 11.892]], "sites_fractional": [["O", 0.6719, 0.7702, 0.9737], ["O", 0.6221, 0.8307, 0.7371], ["O", 0.4805, 0.7897, 0.4453], ["Hf", 0.75, 0.8725, 0.1066], ["Ga", 0.0875, 0.2516, 0.9492], ["O", 0.2198, 0.4159, 0.2112], ["O", 0.5617, 0.9566, 0.04], ["Hf", 0.2266, 0.1527, 0.4166], ["Hf", 0.2095, 0.0609, 0.1516], ["O", 0.7292, 0.2384, 0.6348], ["Ga", 0.3238, 0.5632, 0.6065], ["O", 0.5625, 0.0304, 0.5762], ["O", 0.3983, 0.7514, 0.8889], ["Ga", 0.2509, 0.7311, 0.2043], ["Hf", 0.8238, 0.382, 0.7346], ["Ga", 0.5703, 0.6949, 0.0615], ["Hf", 0.3119, 0.8393, 0.4765], ["O", 0.5498, 0.046, 0.3449], ["Hf", 0.04, 0.755, 0.0481], ["O", 0.4388, 0.769, 0.1132], ["O", 0.2376, 0.991, 0.9825], ["O", 0.155, 0.2429, 0.5536], ["Hf", 0.5853, 0.5463, 0.5402], ["Hf", 0.0784, 0.3221, 0.1928], ["O", 0.1315, 0.3154, 0.8171], ["O", 0.4141, 0.8554, 0.6226], ["O", 0.9606, 0.0235, 0.7608], ["Ga", 0.6953, 0.0889, 0.6475], ["O", 0.5477, 0.5557, 0.123], ["Hf", 0.4912, 0.7273, 0.2901], ["O", 0.9864, 0.0892, 0.5496], ["O", 0.7476, 0.458, 0.5952], ["O", 0.9946, 0.3776, 0.6449], ["O", 0.3296, 0.8223, 0.3042], ["O", 0.3754, 0.0047, 0.1456], ["Hf", 0.7674, 0.2592, 0.1566], ["Hf", 0.0698, 0.3907, 0.4899], ["O", 0.7583, 0.4264, 0.1132], ["O", 0.0138, 0.84, 0.9033], ["O", 0.9292, 0.7472, 0.3961], ["O", 0.9054, 0.822, 0.1564], ["O", 0.0239, 0.1051, 0.9469], ["O", 0.0353, 0.5552, 0.428], ["Hf", 0.9467, 0.1484, 0.384], ["O", 0.7126, 0.0097, 0.2016], ["O", 0.1779, 0.0958, 0.7477], ["O", 0.4858, 0.3955, 0.2659], ["O", 0.0465, 0.6289, 0.6761], ["O", 0.103, 0.051, 0.3257], ["O", 0.8913, 0.9822, 0.3488], ["Hf", 0.6521, 0.4865, 0.2463], ["Hf", 0.8523, 0.104, 0.8892], ["O", 0.3985, 0.4954, 0.4827], ["O", 0.451, 0.9542, 0.856], ["Hf", 0.119, 0.9864, 0.8549], ["O", 0.7647, 0.1454, 0.4178], ["O", 0.1657, 0.2112, 0.0813], ["O", 0.2895, 0.1642, 0.2649], ["O", 0.2424, 0.6933, 0.5451], ["Ga", 0.4657, 0.0853, 0.4696], ["Hf", 0.3697, 0.4734, 0.165], ["O", 0.6873, 0.8588, 0.4067], ["Ga", 0.3705, 0.8471, 0.7646], ["O", 0.4785, 0.6077, 0.6474], ["O", 0.6417, 0.7649, 0.1986], ["O", 0.0034, 0.3592, 0.03], ["O", 0.5809, 0.3772, 0.4851], ["O", 0.3916, 0.2242, 0.4604], ["O", 0.7488, 0.4233, 0.8747], ["O", 0.696, 0.0649, 0.8012], ["O", 0.3497, 0.6155, 0.25], ["O", 0.3179, 0.0137, 0.473], ["Hf", 0.7406, 0.3118, 0.4807], ["Hf", 0.8771, 0.4671, 0.9853], ["Hf", 0.0555, 0.1916, 0.686], ["Hf", 0.5415, 0.0643, 0.1772], ["O", 0.1046, 0.6399, 0.8964], ["O", 0.5748, 0.5953, 0.3646], ["Ga", 0.9254, 0.9594, 0.6216], ["Hf", 0.5992, 0.8458, 0.5746], ["O", 0.1087, 0.9133, 0.1535], ["Ga", 0.7239, 0.0024, 0.3622], ["O", 0.9724, 0.4413, 0.2399], ["Ga", 0.4408, 0.365, 0.4136], ["O", 0.9024, 0.2337, 0.7825], ["O", 0.7218, 0.3477, 0.31], ["O", 0.1878, 0.4676, 0.5919], ["Ga", 0.0648, 0.75, 0.7763], ["Hf", 0.63, 0.921, 0.8727], ["O", 0.9396, 0.6107, 0.0748], ["Hf", 0.1066, 0.4786, 0.7494], ["O", 0.7883, 0.958, 0.9651], ["O", 0.7687, 0.9584, 0.5952], ["O", 0.0003, 0.825, 0.6356], ["O", 0.9484, 0.4795, 0.8294], ["O", 0.2721, 0.5563, 0.766], ["O", 0.7856, 0.5994, 0.3038], ["O", 0.1322, 0.8422, 0.433], ["Hf", 0.0241, 0.8855, 0.3016], ["O", 0.3318, 0.5071, 0.0076], ["O", 0.6, 0.2116, 0.1442], ["O", 0.6906, 0.6922, 0.5403], ["Hf", 0.9579, 0.598, 0.2703], ["Hf", 0.3868, 0.8979, 0.008], ["Ga", 0.7668, 0.724, 0.4059], ["O", 0.2227, 0.7461, 0.0513], ["O", 0.1011, 0.2723, 0.3578], ["O", 0.9132, 0.3091, 0.4573], ["Hf", 0.2795, 0.63, 0.9168], ["O", 0.2063, 0.8447, 0.78], ["O", 0.8058, 0.213, 0.0036], ["O", 0.0919, 0.709, 0.2307], ["O", 0.9239, 0.2071, 0.2235], ["Hf", 0.0645, 0.7035, 0.5213]]}, "run_times": ["r²SCAN and HSE06 on the channel in our DFT code, 2 runs (3 to 12 atoms): 8 to 30 s each on 16 vCPUs (AMD EPYC, Intel Xeon).", "melt, quench and vibrations of the glass with PET-MAD, 6 runs (114 atoms): 1,248 to 3,515 s each on 4 vCPUs (AMD EPYC, Intel Xeon).", "r²SCAN relaxation of the glass in our DFT code, 6 runs (114 atoms): 141 to 385 s each on 16 vCPUs (AMD EPYC).", "levels of the glass in our DFT code, once with HSE06 and twice with dielectric-dependent PBE0, 6 runs (114 atoms): 635 to 1,113 s each on 16 vCPUs (AMD EPYC, Intel Xeon).", "melt and quench of the film with PET-MAD, 16 runs (126 atoms): 1,435 to 2,856 s each on 4 vCPUs (AMD EPYC, Intel Xeon).", "relaxation of the sheet on the film with PET-MAD and D3, 16 runs (162 atoms): 470 to 765 s each on 4 vCPUs (AMD EPYC).", "r²SCAN+rVV10 relaxation of the stack in our DFT code, 16 runs (162 atoms): 79 to 251 s each on 16 vCPUs (AMD EPYC, Intel Xeon)."]}